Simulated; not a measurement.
{"series": "In adatoms on metals' hcp (10-10) faces", "what_changes": "the substrate's metal", "about": "These values are gathered from the members' own records, and the series may have further members that aren't given here. A pair of members is compared in the methods that have both. The methods disagree on it if two put it in opposite orders, each by more than any stated margin, and it's otherwise too close to tell if one is within that margin. Signs are counted likewise. A percentage is null where the mean size is within the margin. Agreement between methods doesn't show that they're right.", "quantities": [{"quantity": "barrier for hopping, in the easiest direction, in eV", "methods_and_checks": ["Plane-wave PAW in the DFT code. Sites and paths were searched on a learned potential that was corrected to each member's first method, and were converged in every semilocal one, while any hybrid's values are single points. A barrier for hopping is the highest saddle on the lowest route that was found from the adatom's lowest site to a copy of it, less that site's energy. On flat faces, mostly of metals, r²SCAN+rVV10's barriers have a median error of 26% against 87 measurements, which misses our mark of 20%."], "members": [{"member": "Co(10-10)", "RPBE": 0.068, "r²SCAN+rVV10": 0.061}, {"member": "Ru(10-10)", "note": "Its own record lists a doubt.", "PBEsol": 0.164, "r²SCAN+rVV10": 0.204, "RPBE": 0.145}], "agreement": {"margin": 0.02, "r²SCAN+rVV10 against RPBE": {"on_each_member's_sign": {"agree": 2, "disagree": 0}, "on_each_pair's_order": {"agree": 1, "disagree": 0}, "mean_difference": 0.026, "mean_absolute_difference_as_percent_of_the_mean_size": 31.0, "mean_absolute_difference_in_changes_between_members_as_percent_of_their_mean_size": 85.7}}}, {"quantity": "barrier for hopping, in any other direction, in eV", "methods_and_checks": ["Plane-wave PAW in the DFT code. Sites and paths were searched on a learned potential that was corrected to each member's first method, and were converged in every semilocal one, while any hybrid's values are single points. A barrier for hopping is the highest saddle on the lowest route that was found from the adatom's lowest site to a copy of it, less that site's energy. On flat faces, mostly of metals, r²SCAN+rVV10's barriers have a median error of 26% against 87 measurements, which misses our mark of 20%."], "members": [{"member": "Co(10-10)", "RPBE": 0.441, "r²SCAN+rVV10": 0.577}, {"member": "Ru(10-10)", "note": "Its own record lists a doubt.", "PBEsol": 0.822, "r²SCAN+rVV10": 0.841, "RPBE": 0.638}], "agreement": {"margin": 0.02, "r²SCAN+rVV10 against RPBE": {"on_each_member's_sign": {"agree": 2, "disagree": 0}, "on_each_pair's_order": {"agree": 1, "disagree": 0}, "mean_difference": 0.169, "mean_absolute_difference_as_percent_of_the_mean_size": 31.4, "mean_absolute_difference_in_changes_between_members_as_percent_of_their_mean_size": 34.0}}}, {"quantity": "adsorption energy, in eV", "methods_and_checks": ["Plane-wave PAW in the DFT code. Sites and paths were searched on a learned potential that was corrected to each member's first method, and were converged in every semilocal one, while any hybrid's values are single points. An adsorption energy is from the clean slab and the free atom, and is negative where the atom binds. Against 26 measured adsorption energies of metal atoms, nearly all on metals, r²SCAN+rVV10's median error is 26% (0.53 eV; always guessing the measured median gives 15%), and it binds too strongly in 21. That misses our mark of 10%."], "members": [{"member": "Co(10-10)", "RPBE": -2.699, "r²SCAN+rVV10": -3.445}, {"member": "Ru(10-10)", "note": "Its own record lists a doubt.", "PBEsol": -4.042, "r²SCAN+rVV10": -4.062, "RPBE": -3.121}], "agreement": {"margin": 0.02, "all methods": {"on_each_member's_sign": {"agree": 2, "disagree": 0}, "on_each_pair's_order": {"agree": 1, "disagree": 0}}, "r²SCAN+rVV10 against RPBE": {"on_each_member's_sign": {"agree": 2, "disagree": 0}, "on_each_pair's_order": {"agree": 1, "disagree": 0}, "mean_difference": -0.844, "mean_absolute_difference_as_percent_of_the_mean_size": 29.0, "mean_absolute_difference_in_changes_between_members_as_percent_of_their_mean_size": 46.2}}}]}